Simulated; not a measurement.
{"formula": "Ru2MnGa", "space_group": "Fm-3m", "property": "magnetic order and moments", "units": {"net spin moment": "μB per formula unit", "spin moment of Mn": "μB"}, "notes": ["An atom's calculated moment is the spin within a sphere whose radius is about 0.4 of its shortest bond. That isn't what is measured: in an ionic crystal it leaves out part of the ion's spin, a tenth in one test. So no difference from a measured moment is worked out.", "A ground state's magnetic order is among collinear orders.", "A ground state's net spin moment is of the spins alone.", "A ground state's spin moment of Mn is of the spin within an atomic sphere.", "A hybrid's magnetic order is among a few collinear orders from r²SCAN's search.", "The starting structure is a calculated one from the Materials Cloud three-dimensional crystals database, as copied in the data set Massive Atomic Diversity, with 4 atoms in the primitive cell.", "Each ground state has the lowest of a few collinear magnetic orders, which needn't be the real crystal's.", "A method without structure_from relaxed the crystal itself. Its time sums all of its runs on this crystal, with any search of magnetic orders. A method with structure_from starts from that ground state, whose runs its time leaves out, and so does one with relaxed_again_from, which then relaxes the crystal by its own method. Runs on elements and free atoms, which many crystals share, are mostly left out too. Machines differ, so like runs' times can differ severalfold. K-points are counted before symmetry."], "calculated": {"the local density approximation": [{"method": "LDA", "program": "our DFT code", "qualified_as": {"net spin moment": "in its own antiferromagnetic order"}, "values": {"magnetic order": "antiferromagnetic", "net spin moment": 0.0, "spin moment of Mn": 2.36}, "vCPU_hours": 0.26, "longest_run": "Our DFT code, LDA single point (16 atoms, 216 k-points, spin-polarised, light settings): 31 s on 4 vCPUs (Intel Xeon)"}], "GGAs": [{"method": "AM05", "program": "VASP 6.6.1", "qualified_as": {"net spin moment": "in its own antiferromagnetic order"}, "values": {"magnetic order": "antiferromagnetic", "net spin moment": 0.0, "spin moment of Mn": 2.49}}, {"method": "BLYP", "program": "our DFT code", "qualified_as": {"net spin moment": "in its own antiferromagnetic order"}, "values": {"magnetic order": "antiferromagnetic", "net spin moment": 0.0, "spin moment of Mn": 2.64}, "vCPU_hours": 0.31, "longest_run": "Our DFT code, BLYP relaxation (4 atoms, 16×16×16 k-mesh, spin-polarised, 4 steps): 45 s on 4 vCPUs (Intel Xeon)"}, {"method": "PBE", "program": "VASP 6.6.1", "qualified_as": {"net spin moment": "in its own antiferromagnetic order"}, "values": {"magnetic order": "antiferromagnetic", "net spin moment": 0.0, "spin moment of Mn": 2.55}}, {"method": "PBE", "program": "our DFT code", "qualified_as": {"net spin moment": "in its own antiferromagnetic order"}, "values": {"magnetic order": "antiferromagnetic", "net spin moment": 0.0, "spin moment of Mn": 2.56}, "vCPU_hours": 0.31, "longest_run": "Our DFT code, PBE single point (16 atoms, 216 k-points, spin-polarised, light settings): 46 s on 4 vCPUs (Intel Xeon)"}, {"method": "PBEsol", "program": "our DFT code", "qualified_as": {"net spin moment": "in its own antiferromagnetic order"}, "values": {"magnetic order": "antiferromagnetic", "net spin moment": 0.0, "spin moment of Mn": 2.47}, "vCPU_hours": 0.28, "longest_run": "Our DFT code, PBEsol single point (16 atoms, 216 k-points, spin-polarised, light settings): 34 s on 4 vCPUs (Intel Xeon)"}, {"method": "PBEsol", "program": "VASP 6.6.1", "qualified_as": {"net spin moment": "in its own antiferromagnetic order"}, "values": {"magnetic order": "antiferromagnetic", "net spin moment": 0.0, "spin moment of Mn": 2.46}}, {"method": "revPBE", "program": "our DFT code", "qualified_as": {"net spin moment": "in its own antiferromagnetic order"}, "values": {"magnetic order": "antiferromagnetic", "net spin moment": 0.0, "spin moment of Mn": 2.65}, "vCPU_hours": 0.23, "longest_run": "Our DFT code, revPBE single point (8 atoms, 864 k-points, spin-polarised): 35 s on 4 vCPUs (Intel Xeon)"}, {"method": "RPBE", "program": "our DFT code", "qualified_as": {"net spin moment": "in its own antiferromagnetic order"}, "values": {"magnetic order": "antiferromagnetic", "net spin moment": 0.0, "spin moment of Mn": 2.68}, "vCPU_hours": 0.26, "longest_run": "Our DFT code, RPBE single point (8 atoms, 864 k-points, spin-polarised): 35 s on 4 vCPUs (Intel Xeon)"}], "GGAs with dispersion forces": [{"method": "BEEF-vdW", "program": "VASP 6.6.1", "qualified_as": {"net spin moment": "in its own antiferromagnetic order"}, "values": {"magnetic order": "antiferromagnetic", "net spin moment": 0.0, "spin moment of Mn": 2.72}}, {"method": "optB86b-vdW", "program": "VASP 6.6.1", "qualified_as": {"net spin moment": "in its own antiferromagnetic order"}, "values": {"magnetic order": "antiferromagnetic", "net spin moment": 0.0, "spin moment of Mn": 2.55}}, {"method": "optB88-vdW", "program": "VASP 6.6.1", "qualified_as": {"net spin moment": "in its own antiferromagnetic order"}, "values": {"magnetic order": "antiferromagnetic", "net spin moment": 0.0, "spin moment of Mn": 2.56}}, {"method": "PBE+D3", "program": "our DFT code", "qualified_as": {"net spin moment": "in its own antiferromagnetic order"}, "values": {"magnetic order": "antiferromagnetic", "net spin moment": 0.0, "spin moment of Mn": 2.49}, "vCPU_hours": 0.2, "longest_run": "Our DFT code, PBE+D3 single point (8 atoms, 432 k-points, spin-polarised, light settings): 21 s on 4 vCPUs (Intel Xeon)"}, {"method": "rev-vdW-DF2", "program": "VASP 6.6.1", "qualified_as": {"net spin moment": "in its own antiferromagnetic order"}, "values": {"magnetic order": "antiferromagnetic", "net spin moment": 0.0, "spin moment of Mn": 2.54}}, {"method": "revPBE+D3", "program": "our DFT code", "qualified_as": {"net spin moment": "in its own antiferromagnetic order"}, "values": {"magnetic order": "antiferromagnetic", "net spin moment": 0.0, "spin moment of Mn": 2.5}, "vCPU_hours": 0.23, "longest_run": "Our DFT code, revPBE+D3 single point (8 atoms, 864 k-points, spin-polarised): 29 s on 4 vCPUs (Intel Xeon)"}, {"method": "rVV10", "program": "VASP 6.6.1", "qualified_as": {"net spin moment": "in its own antiferromagnetic order"}, "values": {"magnetic order": "antiferromagnetic", "net spin moment": 0.0, "spin moment of Mn": 2.44}}, {"method": "vdW-DF-cx", "program": "VASP 6.6.1", "qualified_as": {"net spin moment": "in its own antiferromagnetic order"}, "values": {"magnetic order": "antiferromagnetic", "net spin moment": 0.0, "spin moment of Mn": 2.53}}, {"method": "vdW-DF2", "program": "VASP 6.6.1", "qualified_as": {"net spin moment": "in its own antiferromagnetic order"}, "values": {"magnetic order": "antiferromagnetic", "net spin moment": 0.0, "spin moment of Mn": 2.61}}, {"method": "vdW-DF3-opt2", "program": "VASP 6.6.1", "qualified_as": {"net spin moment": "in its own antiferromagnetic order"}, "values": {"magnetic order": "antiferromagnetic", "net spin moment": 0.0, "spin moment of Mn": 2.52}}], "meta-GGAs": [{"method": "LAK", "program": "VASP 6.6.1", "qualified_as": {"net spin moment": "in its own antiferromagnetic order"}, "values": {"magnetic order": "antiferromagnetic", "net spin moment": 0.0, "spin moment of Mn": 3.4}}, {"method": "MS2", "program": "VASP 6.6.1", "qualified_as": {"net spin moment": "in its own antiferromagnetic order"}, "notes": ["In our tests on magnetic metals, MS2's runs in VASP on one structure settled in states up to 0.17 eV per atom apart."], "values": {"magnetic order": "antiferromagnetic", "net spin moment": 0.0, "spin moment of Mn": 2.17}}, {"method": "OFR2", "program": "VASP 6.6.1", "qualified_as": {"net spin moment": "in its own antiferromagnetic order"}, "values": {"magnetic order": "antiferromagnetic", "net spin moment": 0.0, "spin moment of Mn": 2.49}}, {"method": "revTPSS", "program": "VASP 6.6.1", "qualified_as": {"net spin moment": "in its own antiferromagnetic order"}, "values": {"magnetic order": "antiferromagnetic", "net spin moment": 0.0, "spin moment of Mn": 2.48}}, {"method": "r²SCAN", "program": "our DFT code", "qualified_as": {"net spin moment": "in its own antiferromagnetic order"}, "notes": ["In our tests r²SCAN made most magnetic metals' net moments too large, a few by over half. A weak moment can be several times too large, and even a large one may not be real."], "values": {"magnetic order": "antiferromagnetic", "net spin moment": 0.0, "spin moment of Mn": 3.02}, "vCPU_hours": 0.32, "longest_run": "Our DFT code, r²SCAN single point (16 atoms, 216 k-points, spin-polarised, light settings): 40 s on 4 vCPUs (Intel Xeon)"}, {"method": "r²SCAN", "program": "VASP 6.6.1", "qualified_as": {"net spin moment": "in its own antiferromagnetic order"}, "notes": ["In our tests r²SCAN made most magnetic metals' net moments too large, a few by over half. A weak moment can be several times too large, and even a large one may not be real."], "values": {"magnetic order": "antiferromagnetic", "net spin moment": 0.0, "spin moment of Mn": 3.02}}, {"method": "r²SCAN", "program": "ABINIT 10.8.3", "qualified_as": {"net spin moment": "in its own antiferromagnetic order"}, "notes": ["In our tests r²SCAN made most magnetic metals' net moments too large, a few by over half. A weak moment can be several times too large, and even a large one may not be real."], "values": {"magnetic order": "antiferromagnetic", "net spin moment": 0.0, "spin moment of Mn": 3.05}}, {"method": "r²SCAN+D3", "program": "our DFT code", "qualified_as": {"net spin moment": "in its own antiferromagnetic order"}, "notes": ["In our tests, without D3, r²SCAN made most magnetic metals' net moments too large, a few by over half. A weak moment can be several times too large, and even a large one may not be real."], "values": {"magnetic order": "antiferromagnetic", "net spin moment": 0.0, "spin moment of Mn": 2.97}, "vCPU_hours": 0.28, "longest_run": "Our DFT code, r²SCAN+D3 single point (8 atoms, 432 k-points, spin-polarised, light settings): 38 s on 4 vCPUs (Intel Xeon)"}, {"method": "r²SCAN+D4", "program": "our DFT code", "qualified_as": {"net spin moment": "in its own antiferromagnetic order"}, "notes": ["In our tests, without D4, r²SCAN made most magnetic metals' net moments too large, a few by over half. A weak moment can be several times too large, and even a large one may not be real."], "values": {"magnetic order": "antiferromagnetic", "net spin moment": 0.0, "spin moment of Mn": 2.99}, "vCPU_hours": 0.33, "longest_run": "Our DFT code, r²SCAN+D4 single point (16 atoms, 216 k-points, spin-polarised, light settings): 57 s on 4 vCPUs (Intel Xeon)"}, {"method": "r²SCAN+rVV10", "program": "our DFT code", "qualified_as": {"net spin moment": "in its own antiferromagnetic order"}, "notes": ["In our tests, without rVV10, r²SCAN made most magnetic metals' net moments too large, a few by over half. A weak moment can be several times too large, and even a large one may not be real."], "values": {"magnetic order": "antiferromagnetic", "net spin moment": 0.0, "spin moment of Mn": 2.98}, "vCPU_hours": 0.34, "longest_run": "Our DFT code, r²SCAN+rVV10 single point (8 atoms, 432 k-points, spin-polarised, light settings): 38 s on 4 vCPUs (Intel Xeon)"}, {"method": "SCAN", "program": "VASP 6.6.1", "qualified_as": {"net spin moment": "in its own antiferromagnetic order"}, "values": {"magnetic order": "antiferromagnetic", "net spin moment": 0.0, "spin moment of Mn": 2.86}}], "hybrid functionals": [{"method": "B3LYP", "program": "our DFT code", "qualified_as": {"magnetic order": "undecided", "net spin moment": "in its own antiferromagnetic order"}, "notes": ["In a magnetic alloy or element, B3LYP has several states of the d orbitals, and one of lower symmetry may lie below this one. In our tests in HSE06 one did in four of eight such metals, by 0.04 to 0.21 eV per atom. Opposed spins can themselves lower the symmetry and reach such a state, so the difference between the two orders may be off by as much."], "values": {"magnetic order": "antiferromagnetic", "net spin moment": 0.0, "spin moment of Mn": 3.49}, "vCPU_hours": 7.3, "longest_run": "Our DFT code, B3LYP relaxation (8 atoms, 256 k-points, spin-polarised, 5 steps): 10 min on 16 vCPUs (AMD EPYC)"}, {"method": "HSE06", "program": "our DFT code", "qualified_as": {"magnetic order": "undecided", "net spin moment": "in its own antiferromagnetic order"}, "notes": ["In a magnetic alloy or element, HSE06 has several states of the d orbitals, and one of lower symmetry may lie below this one. In our tests in HSE06 one did in four of eight such metals, by 0.04 to 0.21 eV per atom. Opposed spins can themselves lower the symmetry and reach such a state, so the difference between the two orders may be off by as much."], "values": {"magnetic order": "antiferromagnetic", "net spin moment": 0.0, "spin moment of Mn": 3.62}, "vCPU_hours": 4.5, "longest_run": "Our DFT code, HSE06 relaxation (8 atoms, 256 k-points, spin-polarised, 4 steps): 5.6 min on 16 vCPUs (AMD EPYC)"}, {"method": "HSE06+D3", "program": "our DFT code", "qualified_as": {"magnetic order": "undecided", "net spin moment": "in its own antiferromagnetic order"}, "notes": ["In a magnetic alloy or element, HSE06+D3 has several states of the d orbitals, and one of lower symmetry may lie below this one. In our tests in HSE06 one did in four of eight such metals, by 0.04 to 0.21 eV per atom. Opposed spins can themselves lower the symmetry and reach such a state, so the difference between the two orders may be off by as much."], "values": {"magnetic order": "antiferromagnetic", "net spin moment": 0.0, "spin moment of Mn": 3.49}, "vCPU_hours": 4.0, "longest_run": "Our DFT code, HSE06+D3 relaxation (8 atoms, 256 k-points, spin-polarised, 4 steps): 5.7 min on 16 vCPUs (AMD EPYC)"}, {"method": "HSEsol", "program": "our DFT code", "qualified_as": {"magnetic order": "undecided", "net spin moment": "in its own antiferromagnetic order"}, "notes": ["In a magnetic alloy or element, HSEsol has several states of the d orbitals, and one of lower symmetry may lie below this one. In our tests in HSE06 one did in four of eight such metals, by 0.04 to 0.21 eV per atom. Opposed spins can themselves lower the symmetry and reach such a state, so the difference between the two orders may be off by as much."], "values": {"magnetic order": "antiferromagnetic", "net spin moment": 0.0, "spin moment of Mn": 3.49}, "vCPU_hours": 6.0, "longest_run": "Our DFT code, HSEsol relaxation (8 atoms, 256 k-points, spin-polarised, 4 steps): 11 min on 16 vCPUs (Intel Xeon)"}, {"method": "PBE0", "program": "our DFT code", "qualified_as": {"magnetic order": "undecided", "net spin moment": "in its own antiferromagnetic order"}, "notes": ["In a magnetic alloy or element, PBE0 has several states of the d orbitals, and one of lower symmetry may lie below this one. In our tests in HSE06 one did in four of eight such metals, by 0.04 to 0.21 eV per atom. Opposed spins can themselves lower the symmetry and reach such a state, so the difference between the two orders may be off by as much."], "values": {"magnetic order": "antiferromagnetic", "net spin moment": 0.0, "spin moment of Mn": 3.6}, "vCPU_hours": 11, "longest_run": "Our DFT code, PBE0 single point (8 atoms, 256 k-points, spin-polarised): 16 min on 16 vCPUs (Intel Xeon)"}, {"method": "r²SCAN0", "program": "our DFT code", "qualified_as": {"magnetic order": "undecided", "net spin moment": "in its own antiferromagnetic order"}, "notes": ["In a magnetic alloy or element, r²SCAN0 has several states of the d orbitals, and one of lower symmetry may lie below this one. In our tests in HSE06 one did in four of eight such metals, by 0.04 to 0.21 eV per atom. Opposed spins can themselves lower the symmetry and reach such a state, so the difference between the two orders may be off by as much."], "values": {"magnetic order": "antiferromagnetic", "net spin moment": 0.0, "spin moment of Mn": 3.82}, "vCPU_hours": 13, "longest_run": "Our DFT code, r²SCAN0 relaxation (8 atoms, 256 k-points, spin-polarised, 4 steps): 23 min on 16 vCPUs (Intel Xeon)"}, {"method": "r²SCANh", "program": "our DFT code", "qualified_as": {"magnetic order": "undecided", "net spin moment": "in its own antiferromagnetic order"}, "notes": ["In a magnetic alloy or element, r²SCANh has several states of the d orbitals, and one of lower symmetry may lie below this one. In our tests in HSE06 one did in four of eight such metals, by 0.04 to 0.21 eV per atom. Opposed spins can themselves lower the symmetry and reach such a state, so the difference between the two orders may be off by as much."], "values": {"magnetic order": "antiferromagnetic", "net spin moment": 0.0, "spin moment of Mn": 3.39}, "vCPU_hours": 5.7, "longest_run": "Our DFT code, r²SCANh single point (8 atoms, 256 k-points, spin-polarised): 7.6 min on 16 vCPUs (Intel Xeon)"}]}, "without_a_value": [{"methods": ["PBE+U in our DFT code"], "why": "Our set-up doesn't run it: PBE+U's Hubbard U and elements' energies were fitted to oxides, and don't hold in an alloy."}, {"methods": ["r²SCAN-L in VASP"], "why": "Our set-up doesn't run it."}]}